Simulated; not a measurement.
{"film": "amorphous In–Ga–Zn oxide (In:Ga:Zn = 2:1:3)", "defect": "one added H", "method": "Plane-wave PAW DFT in VASP 6.6.1, with the potentials In_d, Ga_d_GW, Zn, O and H, at 450 eV, in a periodic amorphous cell of about 72 metal atoms, made self-consistent at the one k-point (¼, ¼, ¼). Each run begins with a rough one in PBEsol, which in a charged cell gives a BRMIX warning, as it starts from neutral atoms. Every run is a single point at a structure that r²SCAN relaxed in our DFT code, in a cell that a learned potential had quenched. A defect's structure is a minimum from a search about one site. It needn't be the lowest there, nor its charge the stable one. The cell has one defect for about 100 O, and a uniform background cancels any charge. Its O are matched to the perfect film's by the least movement, which also names any vacant site, and a distance from the defect is from the nearest of that site and its H. r²SCAN and LAK are meta-GGAs, and HSE06 is a screened hybrid. A quadrupole coupling, as NMR sees it, is C_Q = eQV_zz/h, where V_zz is the largest principal value in size of the electric field gradient at the nucleus, with the atoms at rest and no spin. η is that tensor's asymmetry, from 0 to 1, and near 1 the sign of C_Q means little. Q is 2.85783 for ²H, −25.58 for ¹⁷O, 772 for ¹¹⁵In, 107 for ⁷¹Ga and 122 for ⁶⁷Zn, in mb (Pyykkö, Mol. Phys. 116, 1328, 2018), the last good to 8%. The cores are frozen, so their polarisation is left out. The atoms described are any H, any hydroxyl's O, the nearest metal to any H on metal and, where electrons are trapped, the nearby metal or pair of metals whose spheres gain most s electrons in r²SCAN. Beside an H, those must also match the metals that hold the electrons in our DFT code. If that leaves no O or no metal, the most changed one is added, which is that within 4 Å whose 1s level the defect moves most, up or down. In, Ga and Zn count as bonded to O within 2.65, 2.35 and 2.5 Å, and to H within 2.45, 2.2 and 2.25, and H to O within 1.3.", "film's_making": "The film is modelled by 7 cubic, periodic and stoichiometric cells of 162 atoms, with no surface and no hydrogen of their own. A learned potential cooled each from a melt, at 10 K/ps from 1,900 to 700 K, at no pressure. 3 more of this film's cells were dropped for beginning to crystallise. r²SCAN relaxed the cells to zero pressure, though a cube keeps a shear stress of about 1 GPa, and aged them: it put a vacancy (neutral, and +2) or a proton at each O, or a hydride beside each metal atom, relaxed, undid that and relaxed again, and kept any form that was over 0.04 eV lower with no O–O or metal–metal bond. A wider search can still find lower ones. A sputtered or ALD film isn't made so, and its structure may differ.", "known_errors": "Against PySCF's r²SCAN with all electrons in 11 small molecules, the gradients at In, Ga and Zn were on average 10 to 12% too small with the usual potentials, and 2 to 4% with semicore ones, which free the next s and p shells. With either they were about 4% too small at O, and 3% too large at H. In four cells of amorphous InGaZnO₄, semicore potentials raised In's by 10%, Ga's by 9% and Zn's by 4%. No value here is corrected for that. In five defects' cells with the usual potentials, a cutoff of 600 eV or four k-points moved an element's in r²SCAN by under 1% on average. No larger cell was tried, and no second code has repeated a film.", "lab_check": "Against seven measured couplings of Zn, Ga and O in crystalline oxides and hydroxides, r²SCAN's median miss was 20%, which misses our bar of 15%, LAK's 20% and HSE06's 18%. r²SCAN's were 20 to 26% too small at three Ga, 43% at the one Zn, and up to 17% too large at three O. With semicore potentials, which we tried afterwards, its median miss was 18%. We found none at In or H, or in a film.", "series": "Quadrupole couplings: added H atoms in amorphous In–Ga–Zn oxide (In:Ga:Zn = 2:1:3)", "cell": {"name": "cell 2, site 126", "atoms_with_no_defect": "In24 Ga12 Zn36 O90", "side_Å": 12.63, "film's_density_g/cm³": 6.06}, "charge": "−1", "hydrogen_is": "a hydroxyl", "atoms_within_4_Å_of_the_defect_or_described_below,_by_their_numbers_in_this_cell,_xyz_in_Å": "H 162: 0.00 0.00 0.00; O 131: 0.51 0.71 -0.46; O 72: -1.69 -0.64 0.86; In 0: -1.00 2.08 -0.98; O 148: 0.05 -2.66 -0.24; Zn 46: -0.59 -2.20 1.53; In 19: 1.87 1.89 0.88; O 152: 0.78 0.92 2.54; In 4: -1.28 0.69 2.43; O 130: -1.31 2.45 1.15; In 12: 1.51 -2.15 -1.60; O 126: 2.87 0.02 1.19; Zn 39: -3.02 -0.67 -0.59; Zn 65: 1.79 -0.77 2.63; O 77: 2.70 -0.48 -1.89; O 127: -3.01 1.33 -0.97; O 101: 0.60 3.13 -1.76; In 16: -0.90 -0.74 -3.49; O 119: 1.14 -2.54 2.50; In 11: 2.19 1.62 -2.62; O 159: -1.09 -1.11 3.57; O 114: 3.18 2.17 -0.78", "about_this_form": ["In r²SCAN this form's highest filled level lies over the conduction edge or within 0.3 eV of it, so in a larger cell the band may take its electrons.", "Its H is bonded as at charge +1, and metals nearby trap the two further electrons. Except in Ga-rich films with no In, such forms nearly always lie over their site's form at +1 in HSE06, even with the Fermi level at the conduction edge.", "The film doesn't go back once this defect is undone, so its changes include a lasting rearrangement."], "nuclei": [{"nucleus": "²H of atom 162", "is": "a hydroxyl's H", "neighbours_(and_how_many_O_each_metal_has)": "nearest O at 0.980 and 2.00 Å; its O has In at 2.11 Å (5 O), In at 2.25 Å (6 O)", "C_Q_MHz": {"r²SCAN": 0.254, "LAK": 0.254, "HSE06": 0.256}, "η": {"r²SCAN": 0.02, "LAK": 0.02, "HSE06": 0.02}}, {"nucleus": "¹⁷O of atom 131", "is": "a hydroxyl's O", "neighbours_(and_how_many_O_each_metal_has)": "In at 2.11 Å (5 O), In at 2.25 Å (6 O); H at 0.980 Å", "from_the_defect_Å": 0.98, "in_the_perfect_film": "In at 2.07 Å (5 O), In at 2.16 Å (5 O), In at 2.21 Å (6 O), Zn at 2.37 Å (6 O)", "moved_from_there_Å": 2.65, "in_the_perfect_film_in_r²SCAN": {"C_Q_MHz": 2.79, "η": 0.29}, "C_Q_MHz": {"r²SCAN": -5.85, "LAK": -6.12, "HSE06": -5.85}, "η": {"r²SCAN": 0.55, "LAK": 0.48, "HSE06": 0.58}}, {"nucleus": "¹¹⁵In of atom 16", "is": "a metal with a share of the trapped electrons", "neighbours": "O at 2.19, 2.31, 2.38 and 2.46 Å; nearest metal Zn at 3.14 Å", "from_the_defect_Å": 3.68, "in_the_perfect_film": "O at 2.07, 2.09, 2.13, 2.17 and 2.20 Å; nearest metal Ga at 3.00 Å", "moved_from_there_Å": 0.58, "s_electrons_gained_in_r²SCAN": 0.26, "in_the_perfect_film_in_r²SCAN": {"C_Q_MHz": 179, "η": 0.66}, "C_Q_MHz": {"r²SCAN": -160, "LAK": -172, "HSE06": -172}, "η": {"r²SCAN": 0.85, "LAK": 0.76, "HSE06": 0.8}}], "other_atoms_within_4_Å": {"columns": "the atom (and its neighbours), its distance from the defect in Å, C_Q in MHz in the perfect film in r²SCAN, the same here in r²SCAN, LAK and HSE06, and η here in r²SCAN", "rows": ["O 72 (InZn2, was In2Zn2) 2.00 2.67 4.39 4.10 4.59 0.79", "In 0 (5 O, was 6 O) 2.51 -308 361 356 377 0.17", "O 148 (In2Zn) 2.67 -4.41 5.31 4.97 5.58 0.73", "Zn 46 (5 O) 2.74 14.3 14.8 15.1 15.0 0.35", "In 19 (6 O) 2.80 211 218 219 228 0.38", "O 152 (In2Zn2) 2.81 -1.48 1.08 -0.98 1.15 0.84", "In 4 (5 O) 2.84 152 136 135 148 0.48", "O 130 (In2Zn2) 3.01 2.69 3.55 3.42 3.68 0.33", "In 12 (5 O) 3.07 279 -274 -272 -290 0.94", "O 126 (In2Zn2) 3.11 -3.21 -3.40 -3.17 -3.64 0.60", "Zn 39 (4 O, was 6 O) 3.15 19.0 -17.1 -17.5 -17.9 0.52", "Zn 65 (4 O) 3.28 -21.9 -21.6 -21.9 -22.6 0.75", "O 77 (In3Zn) 3.34 4.55 -4.03 -3.78 -4.25 0.65", "O 127 (InGaZn2) 3.43 3.34 -2.55 -2.49 -2.63 0.65", "O 101 (In3Zn, was In4) 3.65 -1.65 1.70 1.65 1.72 0.56", "O 119 (InZn3) 3.74 -2.63 2.06 1.98 2.15 0.95", "In 11 (6 O) 3.78 131 -175 -173 -185 0.80", "O 159 (InGaZn2) 3.90 4.03 4.45 4.24 4.60 0.34", "O 114 (In2Ga) 3.93 4.87 5.46 5.10 5.72 0.38"]}, "run_times": ["r²SCAN ground state, with core levels and field gradients, in VASP, 2 runs (162 to 163 atoms): 552 to 1,687 s each on 16 vCPUs (AMD EPYC, Intel Xeon).", "LAK ground state, with core levels and field gradients, in VASP (163 atoms): 677 s on 16 vCPUs (Intel Xeon).", "HSE06 ground state, with core levels and field gradients, in VASP (163 atoms): 3,551 s on 16 vCPUs (Intel Xeon)."]}